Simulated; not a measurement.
{"formula": "Zn5Se4S", "space_group": "P3m1", "property": "infrared spectrum", "method": {"name": "r²SCAN, from the harmonic vibrations at Γ and the Born charges", "program": "dft", "known_error": "In our tests of r²SCAN on 200 measured infrared and Raman lines of 41 crystals, half of the frequencies were within 1.6% and nine in ten within 7%, soft ones worst, but no intensity was compared with a measurement."}, "notes": ["By symmetry, the optical modes are 19A1 + 19E, seen in both Raman and infrared spectra.", "Only a few kinds of bond are examined in naming a mode's motion, so it may also stretch others.", "The lines are at their harmonic, transverse frequencies. Stability away from Γ wasn't calculated. Intensities are areas, averaged over directions and for a mole of the formula as it's written. A relative one has the largest as 100. Brackets give the direction of the field that is absorbed. Only the main shares of the kinetic energy are given.", "The remaining notes are on the crystal's structure and ground state.", "The gap in r²SCAN is typically 20 to 30% too narrow, by our tests."], "structure": {"cell": {"a": 3.962, "c": 32.532}, "sites": [["Zn", "1a", 0, 0, 0], ["Zn", "1a", 0, 0, 0.1954], ["Zn", "1a", 0, 0, 0.3905], ["Zn", "1a", 0, 0, 0.5936], ["Zn", "1a", 0, 0, 0.7967], ["Zn", "1b", "1/3", "2/3", 0.0934], ["Zn", "1b", "1/3", "2/3", 0.2888], ["Zn", "1b", "1/3", "2/3", 0.4921], ["Zn", "1b", "1/3", "2/3", 0.6952], ["Zn", "1b", "1/3", "2/3", 0.8982], ["Se", "1a", 0, 0, 0.1197], ["Se", "1a", 0, 0, 0.3151], ["Se", "1a", 0, 0, 0.5182], ["Se", "1a", 0, 0, 0.7213], ["Se", "1a", 0, 0, 0.9243], ["Se", "1b", "1/3", "2/3", 0.4166], ["Se", "1b", "1/3", "2/3", 0.6197], ["Se", "1b", "1/3", "2/3", 0.8228], ["S", "1b", "1/3", "2/3", 0.0215], ["S", "1b", "1/3", "2/3", 0.2169]], "relaxed_in": "r²SCAN", "starting_structure": "a calculated one from the Alexandria database"}, "values": {"infrared_active_lines": 38, "strongest_line_cm-1": 211, "its_intensity_km_per_mol": 649, "total_intensity_km_per_mol": 1924, "highest_polar_longitudinal_frequency_cm-1": 330, "lines": [{"frequency_cm-1": 22, "symmetry": "E (⊥ c)", "relative_intensity": 0, "raman_active": true, "kinetic_energy": "Se 50%, Zn 48%"}, {"frequency_cm-1": 22, "symmetry": "E (⊥ c)", "relative_intensity": 0, "raman_active": true, "kinetic_energy": "Zn 50%, Se 44%"}, {"frequency_cm-1": 39, "symmetry": "E (⊥ c)", "relative_intensity": 0, "raman_active": true, "kinetic_energy": "Se 51%, Zn 48%"}, {"frequency_cm-1": 40, "symmetry": "E (⊥ c)", "relative_intensity": 0, "raman_active": true, "kinetic_energy": "Zn 51%, Se 45%"}, {"frequency_cm-1": 49, "symmetry": "E (⊥ c)", "relative_intensity": 0, "raman_active": true, "kinetic_energy": "Se 50%, Zn 49%"}, {"frequency_cm-1": 51, "symmetry": "A1 (∥ c)", "relative_intensity": 0, "raman_active": true, "kinetic_energy": "Se 49%, Zn 48%"}, {"frequency_cm-1": 51, "symmetry": "E (⊥ c)", "relative_intensity": 0, "raman_active": true, "kinetic_energy": "Zn 52%, Se 46%"}, {"frequency_cm-1": 52, "symmetry": "A1 (∥ c)", "relative_intensity": 0, "raman_active": true, "kinetic_energy": "Zn 51%, Se 43%"}, {"frequency_cm-1": 54, "symmetry": "E (⊥ c)", "relative_intensity": 0, "raman_active": true, "kinetic_energy": "Zn 51%, Se 49%"}, {"frequency_cm-1": 59, "symmetry": "E (⊥ c)", "relative_intensity": 0, "raman_active": true, "kinetic_energy": "Zn 67%, S 18%, Se 15%"}, {"frequency_cm-1": 62, "symmetry": "E (⊥ c)", "relative_intensity": 0, "raman_active": true, "kinetic_energy": "Zn 67%, Se 18%"}, {"frequency_cm-1": 97, "symmetry": "A1 (∥ c)", "relative_intensity": 0, "raman_active": true, "kinetic_energy": "Se 50%, Zn 49%"}, {"frequency_cm-1": 100, "symmetry": "A1 (∥ c)", "relative_intensity": 0, "raman_active": true, "kinetic_energy": "Zn 54%, Se 40%"}, {"frequency_cm-1": 135, "symmetry": "A1 (∥ c)", "relative_intensity": 0, "raman_active": true, "kinetic_energy": "Zn 52%, Se 47%"}, {"frequency_cm-1": 142, "symmetry": "A1 (∥ c)", "relative_intensity": 0, "raman_active": true, "kinetic_energy": "Zn 63%, Se 30%"}, {"frequency_cm-1": 167, "symmetry": "A1 (∥ c)", "relative_intensity": 0, "raman_active": true, "kinetic_energy": "Zn 70%, Se 27%"}, {"frequency_cm-1": 167, "symmetry": "A1 (∥ c)", "relative_intensity": 0, "raman_active": true, "kinetic_energy": "Zn 66%, Se 32%"}, {"frequency_cm-1": 180, "symmetry": "A1 (∥ c)", "relative_intensity": 0, "raman_active": true, "kinetic_energy": "Zn 83%"}, {"frequency_cm-1": 206, "symmetry": "A1 (∥ c)", "relative_intensity": 78, "raman_active": true, "kinetic_energy": "Se 50%, Zn 49%", "motion": "stretches Zn–Se"}, {"frequency_cm-1": 207, "symmetry": "E (⊥ c)", "relative_intensity": 0, "raman_active": true, "kinetic_energy": "Zn 51%, Se 49%", "motion": "stretches Zn–Se"}, {"frequency_cm-1": 207, "symmetry": "E (⊥ c)", "relative_intensity": 15, "raman_active": true, "kinetic_energy": "Zn 52%, Se 48%", "motion": "stretches Zn–Se"}, {"frequency_cm-1": 207, "symmetry": "E (⊥ c)", "relative_intensity": 0, "raman_active": true, "kinetic_energy": "Se 51%, Zn 49%", "motion": "stretches Zn–Se"}, {"frequency_cm-1": 208, "symmetry": "E (⊥ c)", "relative_intensity": 3, "raman_active": true, "kinetic_energy": "Zn 50%, Se 50%", "motion": "stretches Zn–Se"}, {"frequency_cm-1": 208, "symmetry": "E (⊥ c)", "relative_intensity": 0, "raman_active": true, "kinetic_energy": "Zn 52%, Se 48%", "motion": "stretches Zn–Se"}, {"frequency_cm-1": 209, "symmetry": "E (⊥ c)", "relative_intensity": 9, "raman_active": true, "kinetic_energy": "Zn 53%, Se 47%", "motion": "stretches Zn–Se"}, {"frequency_cm-1": 210, "symmetry": "E (⊥ c)", "relative_intensity": 0, "raman_active": true, "kinetic_energy": "Zn 54%, Se 46%", "motion": "stretches Zn–Se"}, {"frequency_cm-1": 211, "symmetry": "E (⊥ c)", "relative_intensity": 100, "raman_active": true, "kinetic_energy": "Zn 54%, Se 46%", "motion": "stretches Zn–Se"}, {"frequency_cm-1": 218, "symmetry": "A1 (∥ c)", "relative_intensity": 3, "raman_active": true, "kinetic_energy": "Se 62%, Zn 38%", "motion": "stretches Zn–Se"}, {"frequency_cm-1": 224, "symmetry": "A1 (∥ c)", "relative_intensity": 0, "raman_active": true, "kinetic_energy": "Se 58%, Zn 42%", "motion": "stretches Zn–Se"}, {"frequency_cm-1": 232, "symmetry": "A1 (∥ c)", "relative_intensity": 1, "raman_active": true, "kinetic_energy": "Se 53%, Zn 46%", "motion": "stretches Zn–Se"}, {"frequency_cm-1": 238, "symmetry": "A1 (∥ c)", "relative_intensity": 1, "raman_active": true, "kinetic_energy": "Se 51%, Zn 48%", "motion": "stretches Zn–Se"}, {"frequency_cm-1": 239, "symmetry": "A1 (∥ c)", "relative_intensity": 2, "raman_active": true, "kinetic_energy": "Se 51%, Zn 47%", "motion": "stretches Zn–Se"}, {"frequency_cm-1": 244, "symmetry": "E (⊥ c)", "relative_intensity": 0, "raman_active": true, "kinetic_energy": "S 73%, Zn 27%", "motion": "stretches Zn–S"}, {"frequency_cm-1": 244, "symmetry": "E (⊥ c)", "relative_intensity": 61, "raman_active": true, "kinetic_energy": "S 73%, Zn 27%", "motion": "stretches Zn–S"}, {"frequency_cm-1": 245, "symmetry": "A1 (∥ c)", "relative_intensity": 0, "raman_active": true, "kinetic_energy": "Zn 52%, Se 48%", "motion": "stretches Zn–Se"}, {"frequency_cm-1": 249, "symmetry": "A1 (∥ c)", "relative_intensity": 0, "raman_active": true, "kinetic_energy": "Zn 53%, Se 46%", "motion": "stretches Zn–Se"}, {"frequency_cm-1": 319, "symmetry": "A1 (∥ c)", "relative_intensity": 21, "raman_active": true, "kinetic_energy": "S 78%, Zn 20%", "motion": "stretches Zn–S"}, {"frequency_cm-1": 330, "symmetry": "A1 (∥ c)", "relative_intensity": 0, "raman_active": true, "kinetic_energy": "S 79%, Zn 21%", "motion": "stretches Zn–S"}]}, "ground_state": {"method": "r²SCAN", "program": "dft", "energy_above_hull_meV_per_atom": 12, "magnetic_order": "none"}, "notes_on_the_results": {"notes": ["The Born charges, as means over directions and each element's atoms, are 2.02 for Zn, −1.98 for Se and −2.17 for S."]}, "run_times": {"this_property": ["r²SCAN DFPT Γ-point phonons, permittivity and Born charges with their ground state (20 atoms, 49 k-points, 162-point k-mesh for the density and further k-points of its own for the field's response): 5.0 min on 16 vCPUs (Intel Xeon)."]}}